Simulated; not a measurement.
{"formula": "Fe3NiAs4", "space_group": "Pm", "property": "magnetocrystalline anisotropy and orbital moments", "method": {"name": "r²SCAN with spin–orbit coupling, in the projected form, by second variation, summed by tetrahedra, without the spins' canting", "program": "dft", "known_error": "On 20 ferromagnetic metals in our tests, given their measured structures and orders, it had the measured easy direction for 16 and the anisotropy constant within a factor of two for 10, but another order can reverse its sign. r²SCAN has no unique form for spins that can tilt. On 60 random magnets with small cells, in the DFT code but with smearing, older PAW data and coarser k-meshes, the spin–orbit part in its multicollinear form, which we trust less, differed from the projected form's by a median of 21%, and had the other sign for 6."}, "notes": ["The anisotropy is for 0 K, and includes the dipolar energy. We haven't tested the orbital moments against measurements.", "The remaining notes are on the crystal's structure and ground state.", "r²SCAN puts the magnetic metals Cr, Fe and Co too low in energy beside many of their compounds, so one that has been made can seem unstable, most of all where that element is among its competing phases.", "r²SCAN can give a metal moments that are too large, or that the real one lacks, and can choose the wrong order."], "caution": "Some of these results are doubtful; see the notes after them.", "structure": {"cell": {"a": 5.462, "b": 3.387, "c": 6.072, "beta": 89.84}, "sites": [["Fe", "1a", 0, 0, 0], ["Fe", "1a", 0.4963, 0, 0.0974], ["Fe", "1b", 0.4909, 0.5, 0.5041], ["Ni", "1b", -0.0087, 0.5, 0.5877], ["As", "1a", 0.1989, 0, 0.3749], ["As", "1a", 0.7019, 0, 0.7189], ["As", "1b", 0.2891, 0.5, 0.8703], ["As", "1b", 0.7864, 0.5, 0.2187]], "relaxed_in": "r²SCAN", "starting_structure": "a calculated one from the Materials Project"}, "values": {"anisotropy_constant_MJ_per_m3": 0.14, "anisotropy_energy_meV_per_magnetic_atom": 0.032, "easy_axis": "b", "hard_axis": "[3 0 −1]", "direction_is_clear_of_the_k_point_error": true, "spin_magnetisation_T": 0.19, "orbital_moments_μB": {"spins along b": {"Fe1": 0.049, "Fe2": 0.055, "Fe3": 0.041, "Ni": -0.007}, "spins along [0.41 0 1]": {"Fe1": 0.048, "Fe2": 0.055, "Fe3": 0.045, "Ni": -0.003}}}, "ground_state": {"method": "r²SCAN", "program": "dft", "energy_above_hull_meV_per_atom": 32, "magnetic_order": "ferrimagnetic"}, "notes_on_the_results": {"notes": ["In the calculated order, spins are opposed in all of the Fe1–Fe2 pairs at 2.78 Å and in all at 2.81 Å. An element's sites are numbered as they come in the structure. The real crystal's pattern can be another.", "Spin–orbit coupling is added to the collinear state by second variation. In r²SCAN the spin moments within atomic spheres are Fe1 2.16, Fe2 −2.13, Fe3 1.89 μB.", "The easiest direction is b. Spins along [0.41 0 1] cost 0.0317 meV per magnetic atom more, and along [3 0 −1], the hardest, 0.1678. The barrier between the first two is K = 0.136 MJ/m³, to within about 0.033 from the k-points and how they are summed.", "In meV per magnetic atom, the energy along [0.41 0 1] less that along b is made of +0.0057 from spin–orbit coupling in second variation with smearing, +0.0101 from removing the smearing and +0.0159 from the dipolar fields between the atoms (without a sample's shape). Half the change in each element's spin–orbit energy is Fe +0.0186, Ni +0.0177, As −0.0327. That splits what two elements cause together equally between them, and would add up to the first part if second order were exact. The shares leave out what removing the smearing adds, so they are at best a rough guide to which element causes the anisotropy.", "Orbital moments are means over a site's atoms, projected on orthogonalised (Löwdin) atomic orbitals, in second variation, and positive where parallel to the atom's spin.", "The anisotropy field 2|K|/M would be 1.75 T and the hardness 2.12, but no field, magnetic hardness or energy product is given as a value where μ₀M is under 0.2 T.", "The elements' parts nearly cancel, so second variation may be far off a self-consistent result.", "The dipolar part is summed over the spin density of the run without spin–orbit coupling. It leaves out each atom's field on itself, taking an atom to be all the points that lie nearest to it. With touching spheres as the atoms, it would be +0.0166 meV per magnetic atom, in place of +0.0159.", "In its projected form, r²SCAN sees the spin density only along the direction that is being tested, so a tilt of the spins away from that direction has no exchange field. Symmetry lets the spins cant when they lie along some of these directions. The projected form leaves out the energy of that canting, which can exceed the whole anisotropy, and reverse its sign.", "The finest k-mesh has 9,720 points. The directions' energies are summed on it by tetrahedra, which have no smearing but converge more slowly with the k-mesh. The density, the spin and orbital moments and the elements' shares have a Gaussian smearing of 0.1 eV. The PAW data and the cutoff, of 561 eV, are the defaults of the DFT code."]}, "run_times": {"this_property": ["r²SCAN single point (8 atoms, 360 k-points, spin-polarised): 75 s on 8 vCPUs (Intel Xeon).", "NumPy and SciPy, dipolar sum over the spin density: 6 s on 8 vCPUs (Intel Xeon).", "r²SCAN single point with force-theorem magnetic anisotropy, continued from the converged state, 2 runs (8 atoms, 360 k-points, spin-polarised): 13 min (2,880-point k-mesh for the non-self-consistent bands) and 32 min (9,720-point k-mesh for the non-self-consistent bands) on 8 vCPUs (Intel Xeon).", "Together these used 6.1 vCPU-hours."]}}